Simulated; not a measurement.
{"formula": "Pd5PtBi2", "space_group": "Pbam", "property": "relaxed structure and formation energy", "method": {"name": "r²SCAN", "program": "dft", "known_error": "On compounds other than oxides and halides in our tests, it missed measured formation enthalpies by 0.06 eV per atom and volumes by 1.6% on average. Its competing phases and elements may have used any of our builds. Put on one zero, their energies agreed within 0.13 meV per atom in nine of ten, but about one magnetic run in fifty ended in another state."}, "notes": ["A learned potential took the relaxation's first steps, and DFT finished it. No distortion of lower symmetry was looked for, except any that an order of spins or orbitals brings, so the crystal may be unstable against one.", "The hull is built from a list of measured and predicted phases of these elements, in the same method. Most of those were relaxed by a learned potential and then loosely by DFT, which in a few left the potential's cell as it was.", "In our tests the cohesive energies of 22 transition metals missed by 0.4 eV per atom on average, and a compound carries its elements' errors in proportion.", "Without spin–orbit coupling, which lowers free atoms of Tl, Pb, Bi and Po, the cohesive energy is too high.", "The states at the Fermi level are averaged over about 0.1 eV.", "A label such as Pd1 counts that element's sites, in the structure's order.", "The formation energy is relative to fcc Pd (ferromagnetic in r²SCAN, unlike the real metal; the moments lower that metal by about 10 meV per Pd atom), fcc Pt and rhombohedral Bi.", "Our list of phases has no other structure of this formula, so none was compared."], "structure": {"cell": {"a": 5.799, "b": 11.586, "c": 4.119}, "sites": [["Pd", "2a", 0, 0, 0], ["Pd", "4g", 0.0062, 0.2509, 0], ["Pd", "4h", 0.2465, 0.6243, 0.5], ["Pt", "2c", 0, 0.5, 0], ["Bi", "4h", 0.2469, 0.8743, 0.5]], "relaxed_in": "r²SCAN", "before_relaxation": {"source": "a calculated one from the Alexandria database", "space_group": "Pbam", "cell": {"a": 5.854, "b": 11.718, "c": 4.146}, "sites": [["Pd", "2a", 0, 0, 0], ["Pd", "4g", 0.0094, 0.2511, 0], ["Pd", "4h", 0.2442, 0.6239, 0.5], ["Pt", "2c", 0, 0.5, 0], ["Bi", "4h", 0.2444, 0.8739, 0.5]]}}, "values": {"formation_energy_eV_per_atom": -0.173, "energy_above_hull_meV_per_atom": 51, "cohesive_energy_eV_per_atom": 4.02, "band_gap_eV": 0.0, "states_at_fermi_level_per_eV_per_atom": 0.93, "unenhanced_sommerfeld_coefficient_mJ_per_K2_per_mol_of_atoms": 2.2, "density_g_per_cm3": 13.74, "volume_Å3_per_atom": 17.3, "magnetic_order": "none", "formation_energy_with_spin_orbit_eV_per_atom": -0.112, "band_gap_with_spin_orbit_eV": 0.0, "states_at_fermi_level_with_spin_orbit_per_eV_per_atom": 0.88, "dimensions_of_bonding": 3, "is_polar": false, "nearest_neighbours_Å": {"Pd–Bi": 2.89, "Pd–Pt": 2.89}, "neighbours": {"Pd1": "2 Pt at 2.90 Å, 4 Bi at 2.90 Å and 6 Pd at 2.91 Å [cuboctahedron]", "Pd2": "1 Pt at 2.89 Å, 4 Bi (2 at 2.89 and 2 at 2.92 Å) and 7 Pd (2 at 2.90 and 5 at 2.91 Å) [cuboctahedron]", "Pd3": "2 Pt at 2.89 Å, 4 Bi at 2.90 Å and 6 Pd at 2.91 Å [cuboctahedron]", "Pt": "8 Pd (6 at 2.89 and 2 at 2.90 Å) and 4 Bi at 2.92 Å [cuboctahedron]", "Bi": "10 Pd (2 at 2.89, 6 at 2.90 and 2 at 2.92 Å) and 2 Pt at 2.92 Å [cuboctahedron]"}, "lowest_mixture_of_other_formulas": [{"formula": "Pd5Bi2", "space_group": "C2/m", "share_of_atoms": 0.875, "formation_energy_eV_per_atom": -0.256, "structure_is_from": "the Materials Project"}, {"formula": "Pt", "share_of_atoms": 0.125}], "energy_above_that_mixture_meV_per_atom": 51}, "notes_on_the_results": {"notes": ["The values with spin–orbit coupling rest on a further run, with no atom moved. All the others leave it out. In our tests on four compounds of Pb, formation energies lay 0.12 eV per atom below measured enthalpies on average without the coupling, and 0.03 below with it. The coupling's change in the states at the Fermi level is only rough, above all near a band's edge, since its tetrahedra aren't corrected for the bands' curvature.", "No lower state came from starting with parallel or opposed spins."]}, "run_times": {"relaxation_and_ground_state": ["The learned potential PET-MAD, first guess at the structure, which DFT may not use (16 atoms): 18 s on 4 vCPUs (AMD EPYC).", "r²SCAN single point, 2 runs (16 atoms): 23 s (150 k-points, light settings) and 47 s (32 k-points, spin-polarised) on 4 vCPUs (Intel Xeon).", "r²SCAN single point, 20 runs (16 atoms): from 9 s to 42 s (both of those: 150 k-points, spin-polarised, light settings) on 16 vCPUs, summing to 7.1 min.", "r²SCAN relaxation, 2 runs (16 atoms): 20 s (140 k-points, 5 steps) and 32 s (324 k-points, 4 steps) on 16 vCPUs (Intel Xeon).", "r²SCAN single point with band energies (16 atoms, 180 k-points, bands at 156 k-points): 30 s on 16 vCPUs (Intel Xeon).", "r²SCAN single point with density of states (16 atoms, 64 k-points, 512-point k-mesh for the density of states): 20 s on 16 vCPUs (Intel Xeon).", "r²SCAN+SOC single point with density of states (16 atoms, 64 k-points, 512-point k-mesh for the density of states): 92 s on 16 vCPUs (Intel Xeon).", "Together these used 2.9 vCPU-hours."]}}